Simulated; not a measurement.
{"material": "amorphous SiO₂/largely crystalline HfO₂ with an oxide layer of 75% Ba and 25% Sr", "family": "dipole layers between amorphous silica and largely crystalline hafnia", "design": {"dopant": "Sr", "codopant": "Ba", "share": 75}, "added_cations_1e14_per_cm2": {"Ba": 5.44, "Sr": 1.81}, "method": "Learned potentials made this structure. NEP89 quenched the two films, and PET-MAD relaxed them, and then, with every mass set to 25 u, melted the middle of the stack at 5000 K, held it at 3200 K for 4.5 ps, cooled it to 1400 K in 9 ps and then to 100 K, and relaxed it. r²SCAN at 500 eV (PAW, Γ point, dipole correction) then relaxed it for up to 12 steps, towards 0.12 eV/Å. Atoms tagged 0 stayed where the potentials put them, and those tagged 2 moved as one body. The undoped stacks' and crystalline oxides' values were calculated beforehand in the DFT code, with the same PAW files. A threshold shift is the vacuum step of a blank, which is the same stack with a layer of HfO₂, less this stack's.", "check_against_measurements": "This method missed its check: for six elements, differences between mean shifts were 0.32 V off, where 0.25 was allowed and predicting no change gives 0.44. That supports a large change's direction, and not its size. The other quantities are unchecked. No measured shift was compared for Ba. Measured with Sr alone, in other stacks: the most negative of five caps of unknown dose (Kirsch et al., Applied Physics Letters, 2008), whose shifts were 0.25 to 0.6 V in size (Sivasubramani et al., VLSI Symposium 2007).", "limits": "There is no silicon channel, gate metal or fixed charge, and the layer was put at the interface by hand. The potentials have no explicit long-range electrostatics. PET-MAD's energies favour large dipoles more than r²SCAN's do, so it probably exaggerates differences between layers. The slab's free faces can set its gap. The melt's height is fixed by an assumed volume for each oxide, which the added thickness mostly repeats.", "note": "This is one small glass. Its step scatters from glass to glass by 0.6 to 1.2 V, depending on the layer, so only the mean of many is a prediction. A state's shares are as the DFT code divides it among the atoms, and another division would give other shares.", "zero_of_the_shifts": "The blank only adds HfO₂ to HfO₂, which should shift nothing, yet its vacuum step lies 0.26 ± 0.05 V from that of the stack with no layer, for an unknown cause. So the zero of these shifts is unsure by about that much, and those from the blank were mostly more negative than the measured ones.", "threshold_shift_of_all_cells_V": {"mean": -1.369, "standard_error": 0.078, "cells": 128, "mean_from_the_stack_with_no_layer": -1.104}, "r2SCAN": {"vacuum_step_hafnia_less_silica_eV": -0.712, "slab_gap_eV": 4.429, "highest_filled_state_shares": {"O": 0.9, "Si": 0.0, "Hf": 0.05, "Sr": 0.0, "Ba": 0.04}, "lowest_empty_state_shares": {"O": 0.57, "Si": 0.1, "Hf": 0.1, "Sr": 0.03, "Ba": 0.2}, "threshold_shift_V": -0.873, "largest_force_left_eV_per_angstrom": 0.094, "dopants": {"Ba": {"effective_coordination_number": 5.88, "oxygen_bond_angstrom": 2.718, "share_of_its_oxygens_on_Si": 0.73, "share_of_its_oxygens_on_Hf": 0.39}, "Sr": {"effective_coordination_number": 4.96, "oxygen_bond_angstrom": 2.467, "share_of_its_oxygens_on_Si": 0.6, "share_of_its_oxygens_on_Hf": 0.6}}, "Si_O_Si_bridges": 42, "oxygens_on_one_Si": 14, "O_O_bonds": 0}, "structure_from_the_learned_potentials": {"cell_angstrom": [10.5, 10.5, 29.0], "elements": "O O Si O O O O Si O O O Si O O O Si O Si Si O O O O O O O Si O Si Si O O O Si O O Si O Si O Si O O O O Si O O Si O Si O O O O Si O O Si O O Si Si O O Si Si O Si Si O O O Hf O Hf O Hf Hf Hf Hf Hf O O O O O Hf O O O O O O O Hf O Hf O Hf O Hf O O Hf O Hf O Hf O O O Hf O O O O Hf O O O O O Hf O Hf Hf O O O Hf O Hf O O O O Hf O Hf O O O O Sr Ba O Ba O O Ba O O Ba O O Sr Ba Ba O", "tags": "0111011001111001111101001101100101010000011001100000110001111011000011011112221212222212111212112221222111221211112221221212112112111111222221211111111111111111", "positions_angstrom": [[8.967, 6.445, 8.099], [8.011, 0.98, 12.774], [5.84, 4.286, 12.958], [4.985, 6.703, 9.719], [9.405, 0.626, 7.985], [8.962, 3.441, 12.413], [9.161, 4.99, 10.24], [9.169, 3.607, 6.23], [5.308, 5.463, 5.271], [5.789, 0.075, 13.9], [6.885, 4.76, 11.782], [8.535, 4.872, 11.759], [9.37, 8.94, 9.366], [7.286, 8.563, 7.863], [1.901, 3.538, 7.512], [1.007, 0.431, 13.442], [9.06, 1.647, 10.45], [2.001, 4.276, 8.929], [9.189, 0.21, 9.523], [2.709, 9.712, 9.695], [4.008, 9.13, 7.352], [3.605, 4.751, 9.078], [6.119, 5.39, 7.704], [0.86, 5.498, 8.772], [5.426, 9.145, 10.066], [6.293, 4.946, 14.385], [3.455, 10.267, 8.347], [0.085, 1.589, 12.764], [1.514, 9.664, 10.806], [6.698, 5.622, 6.152], [3.082, 10.198, 5.19], [0.227, 0.015, 10.352], [2.336, 0.606, 7.523], [9.183, 1.908, 12.015], [7.866, 4.524, 5.805], [1.968, 1.242, 14.529], [9.377, 0.523, 6.358], [7.292, 7.122, 5.796], [1.704, 3.716, 5.909], [3.676, 7.601, 5.056], [1.979, 0.696, 5.928], [1.218, 8.173, 11.291], [9.078, 5.979, 12.781], [3.804, 6.419, 7.236], [4.608, 0.813, 8.87], [6.358, 1.105, 12.829], [5.674, 0.966, 11.313], [8.884, 2.026, 5.906], [8.414, 7.812, 8.773], [9.402, 3.874, 7.815], [4.685, 5.792, 8.427], [0.396, 0.261, 5.781], [1.767, 3.608, 10.335], [5.706, 7.557, 12.151], [2.661, 4.949, 5.346], [9.754, 5.168, 8.72], [0.123, 4.007, 5.548], [1.524, 3.924, 14.846], [6.142, 4.757, 16.056], [6.926, 6.159, 16.399], [7.521, 7.408, 10.142], [7.172, 8.71, 6.229], [1.78, 2.559, 15.632], [2.041, 10.466, 12.218], [8.358, 9.813, 5.86], [4.127, 9.036, 5.735], [3.829, 6.07, 5.653], [2.122, 2.226, 5.352], [5.97, 7.708, 10.6], [5.873, 0.182, 9.873], [5.762, 9.239, 5.563], [7.429, 0.16, 9.524], [9.226, 3.894, 18.364], [7.244, 3.19, 18.589], [0.443, 7.348, 16.12], [3.882, 9.352, 22.409], [0.38, 5.471, 23.889], [2.129, 1.516, 23.512], [3.881, 8.441, 18.224], [7.377, 4.108, 22.419], [5.646, 6.042, 19.892], [2.13, 6.768, 23.517], [9.12, 5.518, 21.938], [7.382, 7.916, 23.944], [9.118, 0.268, 21.926], [0.38, 7.914, 23.94], [3.863, 9.869, 20.168], [0.379, 4.105, 22.414], [7.278, 9.605, 20.282], [0.057, 1.318, 19.438], [1.964, 9.574, 18.144], [5.632, 8.238, 22.128], [5.73, 4.645, 18.491], [2.128, 5.517, 21.934], [4.034, 8.351, 16.189], [0.454, 7.907, 17.963], [7.377, 2.663, 23.942], [7.379, 9.354, 22.409], [9.126, 2.992, 22.126], [9.206, 5.554, 19.738], [9.129, 8.238, 22.125], [0.378, 9.353, 22.411], [7.374, 0.221, 23.884], [0.47, 4.264, 20.285], [7.571, 7.676, 17.694], [0.379, 9.497, 20.346], [9.125, 1.517, 23.512], [5.628, 2.991, 22.128], [1.954, 0.247, 19.766], [5.631, 5.52, 21.936], [2.499, 2.062, 19.097], [7.568, 6.767, 19.803], [0.638, 3.031, 18.612], [7.081, 3.485, 16.525], [3.881, 0.218, 23.882], [2.131, 2.988, 22.123], [0.38, 2.661, 23.935], [9.1, 10.424, 19.782], [5.627, 0.268, 21.924], [3.88, 7.913, 23.94], [7.5, 4.215, 20.317], [2.13, 8.238, 22.125], [0.396, 6.774, 19.754], [5.631, 6.767, 23.522], [5.148, 10.118, 17.95], [3.925, 3.479, 18.205], [5.627, 1.514, 23.512], [2.087, 4.479, 18.136], [3.813, 4.419, 20.181], [0.371, 0.221, 23.882], [5.725, 0.326, 19.657], [4.566, 4.574, 16.373], [2.23, 5.806, 19.796], [9.238, 6.523, 17.869], [2.346, 7.023, 18.068], [7.743, 1.244, 18.909], [7.376, 5.471, 23.9], [9.128, 6.768, 23.521], [3.876, 2.66, 23.942], [3.88, 4.105, 22.416], [2.126, 0.266, 21.929], [5.359, 2.19, 18.967], [3.879, 5.47, 23.891], [3.858, 7.048, 20.033], [4.242, 0.295, 15.807], [9.333, 8.348, 12.218], [0.098, 9.804, 14.069], [2.626, 6.168, 15.649], [4.32, 4.625, 12.598], [5.918, 2.642, 13.183], [9.495, 5.133, 15.49], [0.488, 2.315, 16.634], [7.499, 8.8, 16.08], [8.968, 0.251, 15.912], [9.238, 9.202, 18.166], [5.673, 7.503, 18.387], [5.928, 7.884, 14.58], [3.24, 2.36, 11.821], [2.87, 6.292, 11.343], [3.157, 2.379, 16.503]]}, "structure_after_r2SCAN": {"cell_angstrom": [10.5, 10.5, 29.0], "elements": "O O Si O O O O Si O O O Si O O O Si O Si Si O O O O O O O Si O Si Si O O O Si O O Si O Si O Si O O O O Si O O Si O Si O O O O Si O O Si O O Si Si O O Si Si O Si Si O O O Hf O Hf O Hf Hf Hf Hf Hf O O O O O Hf O O O O O O O Hf O Hf O Hf O Hf O O Hf O Hf O Hf O O O Hf O O O O Hf O O O O O Hf O Hf Hf O O O Hf O Hf O O O O Hf O Hf O O O O Sr Ba O Ba O O Ba O O Ba O O Sr Ba Ba O", "tags": "0111011001111001111101001101100101010000011001100000110001111011000011011112221212222212111212112221222111221211112221221212112112111111222221211111111111111111", "positions_angstrom": [[8.967, 6.445, 8.099], [8.095, 1.071, 12.689], [5.907, 4.203, 12.895], [4.967, 6.745, 9.669], [9.405, 0.626, 7.985], [9.152, 3.489, 12.398], [9.179, 4.991, 10.228], [9.169, 3.607, 6.23], [5.308, 5.463, 5.271], [6.063, -0.003, 13.855], [6.914, 4.572, 11.646], [8.532, 4.847, 11.717], [9.337, 8.952, 9.375], [7.286, 8.563, 7.863], [1.901, 3.538, 7.512], [1.033, 0.279, 13.288], [9.137, 1.703, 10.392], [1.997, 4.277, 8.935], [9.2, 0.23, 9.517], [2.702, 9.6, 9.619], [4.008, 9.13, 7.352], [3.603, 4.762, 9.087], [6.119, 5.39, 7.704], [0.86, 5.498, 8.772], [5.457, 9.159, 10.038], [6.546, 4.831, 14.244], [3.455, 10.267, 8.347], [0.201, 1.554, 12.682], [1.481, 9.567, 10.689], [6.698, 5.622, 6.152], [3.082, 10.198, 5.19], [0.241, 0.009, 10.293], [2.336, 0.606, 7.523], [9.301, 1.95, 11.951], [7.866, 4.524, 5.805], [2.138, 0.924, 14.318], [9.377, 0.523, 6.358], [7.292, 7.122, 5.796], [1.704, 3.716, 5.909], [3.676, 7.601, 5.056], [1.979, 0.696, 5.928], [1.118, 8.076, 11.129], [8.928, 6.005, 12.748], [3.804, 6.419, 7.236], [4.608, 0.813, 8.87], [6.436, 1.091, 12.77], [5.675, 0.941, 11.309], [8.884, 2.026, 5.906], [8.414, 7.812, 8.773], [9.402, 3.874, 7.815], [4.685, 5.792, 8.427], [0.396, 0.261, 5.781], [1.749, 3.608, 10.336], [5.635, 7.492, 12.072], [2.661, 4.949, 5.346], [9.754, 5.168, 8.72], [0.123, 4.007, 5.548], [2.017, 3.57, 14.289], [6.555, 4.486, 15.944], [7.457, 5.854, 16.164], [7.508, 7.381, 10.12], [7.172, 8.71, 6.229], [2.107, 2.314, 15.27], [2.053, 10.3, 12.084], [8.358, 9.813, 5.86], [4.127, 9.036, 5.735], [3.829, 6.07, 5.653], [2.122, 2.226, 5.352], [5.963, 7.712, 10.548], [5.879, 0.202, 9.862], [5.762, 9.239, 5.563], [7.446, 0.205, 9.549], [9.692, 3.647, 17.971], [7.76, 2.889, 18.175], [0.993, 7.002, 15.608], [4.383, 9.074, 21.928], [0.881, 5.193, 23.408], [2.63, 1.238, 23.032], [4.376, 8.114, 17.833], [7.878, 3.83, 21.938], [6.166, 5.733, 19.417], [2.631, 6.49, 23.036], [9.621, 5.24, 21.457], [7.883, 7.638, 23.463], [9.619, -0.01, 21.445], [0.881, 7.636, 23.459], [4.358, 9.562, 19.698], [0.88, 3.827, 21.934], [7.781, 9.326, 19.78], [0.554, 1.028, 18.956], [2.512, 9.341, 17.618], [6.134, 7.96, 21.648], [6.295, 4.397, 17.901], [2.63, 5.239, 21.453], [4.483, 7.941, 15.817], [0.957, 7.629, 17.417], [7.878, 2.385, 23.461], [7.88, 9.076, 21.928], [9.627, 2.714, 21.645], [9.723, 5.314, 19.285], [9.63, 7.96, 21.644], [0.88, 9.075, 21.93], [7.875, -0.057, 23.403], [0.96, 4.006, 19.831], [8.108, 7.452, 17.317], [0.888, 9.212, 19.856], [9.626, 1.24, 23.031], [6.129, 2.714, 21.647], [2.443, -0.047, 19.287], [6.132, 5.242, 21.455], [2.972, 1.793, 18.712], [8.086, 6.491, 19.366], [1.11, 2.773, 18.196], [7.551, 3.154, 16.119], [4.382, -0.06, 23.401], [2.632, 2.711, 21.642], [0.881, 2.383, 23.454], [9.615, 10.129, 19.29], [6.128, -0.009, 21.443], [4.381, 7.635, 23.459], [7.914, 3.969, 19.859], [2.631, 7.96, 21.644], [0.896, 6.52, 19.293], [6.132, 6.489, 23.041], [5.595, 9.869, 17.464], [4.373, 3.135, 17.811], [6.128, 1.236, 23.031], [2.558, 4.204, 17.711], [4.368, 4.153, 19.686], [0.872, -0.057, 23.401], [6.209, 0.03, 19.171], [4.949, 4.158, 16.039], [2.707, 5.543, 19.332], [9.78, 6.282, 17.416], [2.821, 6.753, 17.635], [8.244, 0.933, 18.361], [7.877, 5.193, 23.419], [9.629, 6.491, 23.04], [4.377, 2.383, 23.461], [4.381, 3.827, 21.935], [2.628, -0.012, 21.448], [5.874, 1.93, 18.593], [4.38, 5.193, 23.41], [4.366, 6.74, 19.58], [4.242, -0.166, 15.453], [9.282, 8.348, 12.169], [0.025, 9.756, 13.921], [3.159, 5.762, 15.199], [4.403, 4.669, 12.618], [5.892, 2.578, 13.152], [9.86, 4.848, 15.134], [0.776, 2.276, 16.215], [7.957, 8.495, 15.664], [8.7, 0.298, 15.562], [9.744, 8.932, 17.685], [6.198, 7.268, 18.005], [6.35, 7.443, 14.365], [3.141, 2.427, 11.966], [2.939, 6.351, 11.335], [3.451, 2.071, 16.149]]}, "run_times": ["melt and quench of 2 cells with the learned potential PET-MAD, 64 runs (160 atoms): 3,698 to 8,943 s each on 4 vCPUs (AMD EPYC, Intel Xeon).", "r²SCAN relaxation, 128 runs (160 atoms): 133 to 767 s each on 16 vCPUs (AMD EPYC, Intel Xeon).", "HSE06 single point, 4 runs (160 atoms): 456 to 1,087 s each on 16 vCPUs (AMD EPYC, Intel Xeon)."]}